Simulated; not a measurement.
{"formula": "NiCoP2O7", "space_group": "C2", "property": "effective masses", "method": {"name": "r²SCAN+U without spin–orbit coupling or phonons, as the bare bands' conductivity masses, averaged over each edge's carriers at 300 K", "program": "The DFT code and BoltzTraP2 26.3.1"}, "notes": ["A carrier's mass is the harmonic mean over directions.", "The distance to the next band is the least at one k-point, among the states within 0.1 eV of the edge.", "The moments are held in their order, which a real crystal may have lost at 300 K. Another order, even of nearly the same energy, can halve or double a heavy mass.", "Values are capped at 50 mₑ. A heavier mass is only rough, and the interpolation's noise can make it far too light.", "These masses can depend strongly on the U, and with the same U two codes differed by a quarter in one of our tests. Real carriers in such a crystal may hop as small polarons, which are left out.", "The remaining notes are on the crystal's structure and ground state.", "In our tests on oxides, the gap in r²SCAN with a U missed measured ones by 0.5 eV on average, and was about as often too wide as too narrow.", "r²SCAN+U can choose the wrong magnetic order, or give one to a crystal that really has none."], "caution": "Some of these results are doubtful; see the notes after them.", "values": {"electron_mass_mₑ": 38, "electron_masses_by_direction_mₑ": {"along c": 14, "along b": "over 50", "normal to the bc plane": "over 50"}, "electron_density_of_states_mass_mₑ": 18, "effective_density_of_conduction_states_at_300_K_per_cm3": 1.9e+21, "distance_to_the_next_conduction_band_of_its_spin_eV": 0.2, "hole_mass_mₑ": 19, "hole_masses_by_direction_mₑ": {"at 6° from [101]": 8.6, "at 15° from [10−1]": 48, "along b": "over 50"}, "hole_density_of_states_mass_mₑ": 18, "effective_density_of_valence_states_at_300_K_per_cm3": 1.9e+21, "distance_to_the_next_valence_band_of_its_spin_eV": 0.04}, "structure": {"cell": {"a": 6.482, "b": 8.319, "c": 4.476, "beta": 103.02}, "sites": [["Ni", "2a", 0, 0, 0], ["Co", "2a", 0, 0.3722, 0], ["P", "4c", 0.2176, 0.6813, 0.4059], ["O", "2b", 0, 0.6611, 0.5], ["O", "4c", 0.1223, 0.1854, 0.2865], ["O", "4c", 0.2175, 0.8362, 0.2264], ["O", "4c", 0.2354, 0.5313, 0.2165]], "relaxed_in": "r²SCAN+U (U = 2.4 eV on Ni and 2.3 eV on Co)", "starting_structure": "a calculated one from the Open Quantum Materials Database"}, "ground_state": {"method": "r²SCAN+U", "program": "dft", "energy_above_hull_meV_per_atom": 10, "magnetic_order": "antiferromagnetic"}, "notes_on_the_results": {"notes": ["Electrons: 14.0 mₑ along c, 180 along b and 390 normal to the bc plane, with a harmonic mean of 37.7. Their density-of-states mass, with all bands and valleys, is 17.8 mₑ. At the edge's own wavevector, the next band of its spin lies 0.27 eV higher. Among the states within 0.1 eV of the edge, that vertical distance falls to about 0.20 eV.", "Holes: 8.63 mₑ at 6° from [101], 47.9 at 15° from [10−1] and 54 along b, with a harmonic mean of 19.3. Their density-of-states mass, with all bands and valleys, is 17.6 mₑ. At the edge's own wavevector, the next band of its spin lies 0.17 eV lower. Among the states within 0.1 eV of the edge, that vertical distance falls to about 0.04 eV.", "The magnetic cell is twice as large as the crystal's primitive cell. That folds the bands, so the next band can be the same one, brought from another wavevector."], "on_the_method": {"known_error": "We have no test on magnets or on bands as narrow as its electrons' and holes', whose masses depend strongly on the functional and the U, and whose real carriers often hop as small polarons."}}, "run_times": {"this_property": ["r²SCAN+U single point with band energies, 6 runs (22 atoms, 162 k-points, spin-polarised): from 31 s (bands at 72 k-points) to 2.7 min (bands at 320 k-points) on 16 vCPUs (AMD EPYC), summing to 7.2 min.", "BoltzTraP2, band interpolation and Boltzmann transport (22 atoms, 14 bands, 317 irreducible k-points): 8 s on 4 vCPUs (Intel Xeon).", "Together these used 1.9 vCPU-hours."]}}